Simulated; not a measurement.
{"formula": "SrLaMnSbO6", "space_group": "Pc", "property": "piezoelectric response", "method": {"name": "r²SCAN+U (U = 1.7 eV on Mn), from the Berry phases and stresses of strained cells, the Born charges and the vibrations at Γ, at 0 K, with those charges from Berry phases, and with the electronic permittivity in HSE06, in its magnetic order", "program": "dft", "known_error": "In our tests of r²SCAN on three crystals like wurtzite, d₃₃ was 2 to 20% from the measured one, and a soft crystal's coefficients, or those whose electrons' and atoms' parts largely cancel, can be much further off; none of those tests was on a magnet."}, "notes": ["Perturbation theory here doesn't take r²SCAN with spin, so the electronic permittivity, on which k² and g rest in part, is HSE06's. In our tests HSE06's electronic permittivity was 5% below the measured one in MnO, and 7 to 25% below PBEsol+U's in four oxides.", "The coefficients are the independent ones of one domain, in Voigt's notation, with x along a and y in the plane of a and b. e is for a held strain, and d for a free crystal. Both change sign in the inverted crystal.", "The values leave out spin–orbit coupling.", "The remaining notes are on the crystal's structure and ground state.", "In our tests on oxides of divalent Mn or Ni, the gap in r²SCAN with a U was mostly too narrow, by up to 1.8 eV.", "r²SCAN+U can choose the wrong magnetic order, or give one to a crystal that really has none."], "values": {"largest_longitudinal_e_C_per_m2": 0.28, "largest_longitudinal_d_pC_per_N": 1.8, "largest_shear_d_pC_per_N": 2.7, "size_of_hydrostatic_d_pC_per_N": 0.9, "largest_longitudinal_g_mV_m_per_N": 11.0, "largest_thickness_coupling_k2_percent": 0.2, "largest_shear_thickness_coupling_k2_percent": 0.3, "largest_clamped_film_e31f_C_per_m2": 0.17, "largest_harvesting_figure_GPa": 0.18, "e_C_per_m2": {"e11": -0.26, "e12": -0.04, "e13": -0.01, "e15": 0.05, "e24": -0.09, "e26": -0.07, "e31": 0.05, "e32": -0.17, "e33": -0.11, "e35": -0.06}, "d_pC_per_N": {"d11": -1.5, "d12": 0.3, "d13": 0.6, "d15": 0.7, "d24": -1.1, "d26": -1.2, "d31": 0.9, "d32": -1.1, "d33": -0.4, "d35": -0.9}, "elastic_constants_GPa": {"C11": 236, "C12": 102, "C13": 112, "C22": 204, "C23": 99.9, "C33": 221, "C44": 80.4, "C55": 71.6, "C66": 55.9, "C15": 2.4, "C25": -4.4, "C35": 4.3, "C46": -0.1}}, "structure": {"cell": {"a": 5.692, "b": 5.775, "c": 9.881, "beta": 125.2}, "sites": [["Sr", "2a", 0, 0.2154, 0], ["La", "2a", 0.4805, 0.295, 0.4988], ["Mn", "2a", 0.2421, 0.2454, 0.7503], ["Sb", "2a", 0.743, 0.2477, 0.2506], ["O", "2a", 0.0711, 0.054, 0.296], ["O", "2a", 0.4305, 0.4549, 0.212], ["O", "2a", 0.5061, 0.035, 0.7034], ["O", "2a", 0.5781, 0.2781, 0.0113], ["O", "2a", 0.8904, 0.2282, 0.4892], ["O", "2a", 0.9936, 0.4789, 0.7959]], "relaxed_in": "r²SCAN+U (U = 1.7 eV on Mn)", "starting_structure": "a calculated one from the Materials Project"}, "ground_state": {"method": "r²SCAN+U", "program": "dft", "energy_above_hull_meV_per_atom": 0, "magnetic_order": "antiferromagnetic"}, "notes_on_the_results": {"notes": ["The longitudinal e is largest in size along (x, y, z) = (−0.98, 0.00, 0.21), at +0.28 C/m². Of that, +0.17 comes from the electrons with the atoms held, and +0.11 from the atoms' shifts.", "A plate's most nearly longitudinal thickness vibration has a coupling k² of up to 0.2%, with the plate's normal along (x, y, z) = (−0.98, 0.00, 0.20). Along it, the static permittivity with the cell held is 18.2, and the stiffness against stretching is 236 GPa. A shear thickness vibration's k² is up to 0.3%, with the normal along (x, y, z) = (−0.56, −0.56, 0.61). Its motion is along (x, y, z) = (0.82, −0.47, 0.32), with an e of 0.16 C/m² in size and a stiffness at zero field of 64.2 GPa. The static permittivity along that normal is 18.8.", "In a film that its substrate holds in the plane, the transverse coefficient e₃₁,f, which is the charge on its faces for a stretch in the plane, is up to 0.17 C/m² in size, with the film's normal along (x, y, z) = (−0.93, 0.00, 0.36). With that normal, e₃₁,f is −0.17 C/m² for a stretch along (x, y, z) = (0.36, 0.00, 0.93), against −0.14 for one across that. Of the −0.17, −0.14 comes from the electrons with the atoms held, and −0.03 from the atoms' shifts. The harvesting figure e₃₁,f²/ε is up to 0.18 GPa, with the normal along (x, y, z) = (−0.94, 0.00, 0.35), where the film's relative permittivity is 18.4.", "In size, the largest longitudinal d is 1.8 pC/N, along (x, y, z) = (−0.96, 0.00, 0.29). The largest voltage coefficient g of a plate with electrodes on its faces, which is d over the free crystal's permittivity, both along its normal, is 11.0 mV m/N, along (x, y, z) = (−0.96, 0.00, 0.27). The largest shear coefficient of any cut is 2.7 pC/N in size, with the field along (x, y, z) = (−0.58, 0.46, 0.68), and the shear in a plane that contains the field. The hydrostatic coefficient, which is the polarisation that an equal pressure on all sides gives, is 0.9 pC/N in size.", "For comparison, the crystal was relaxed again and calculated wholly in PBEsol, with a U of 3.9 eV on Mn. Its volume there is 0.7% smaller. Its gap on the k-mesh is then 2.22 eV. That gives a largest longitudinal e of 0.28 C/m² and d of 1.8 pC/N. That relaxation, and any run in PBEsol with phonons or Berry phases, count in this record's times, but not in its values."]}, "run_times": {"this_property": ["r²SCAN+U finite-difference Γ-point phonons with their ground state (40 atoms, 32 k-points, spin-polarised): 45 min on 16 vCPUs (Intel Xeon).", "r²SCAN+U single point with Berry-phase polarisation, 70 runs (40 atoms, spin-polarised): from 21 s (3×3×3 k-mesh) to 3.0 min (48 k-points) on 16 vCPUs, summing to 2.0 h.", "HSE06 single point (40 atoms, 12 k-points, spin-polarised): 50 s on 16 vCPUs (Intel Xeon 6975P-C).", "HSE06 DFPT permittivity and Born charges with their ground state (40 atoms, 12 k-points, further k-points of its own for the field's response, spin-polarised): 31 min on 32 vCPUs (AMD EPYC).", "PBEsol+U single point (40 atoms, 16 k-points, spin-polarised): 53 s on 4 vCPUs (Intel Xeon).", "PBEsol+U single point (40 atoms, 75 k-points, spin-polarised): 39 s on 16 vCPUs (AMD EPYC).", "PBEsol+U relaxation (40 atoms, 16 k-points, spin-polarised, 5 steps): 40 s on 16 vCPUs (Intel Xeon).", "PBEsol+U single point with band energies, 3 runs (40 atoms, 75 k-points, spin-polarised): from 77 s (bands at 15 k-points) to 2.8 min (bands at 68 k-points) on 16 vCPUs (Intel Xeon), summing to 5.4 min.", "PBEsol+U DFPT Γ-point phonons, permittivity and Born charges with their ground state (40 atoms, 32 k-points, further k-points of its own for the field's response, spin-polarised): 12 min on 16 vCPUs (Intel Xeon).", "PBEsol+U single point with Berry-phase polarisation, 9 runs (40 atoms, 3×3×3 k-mesh, spin-polarised): 14 to 65 s each on 16 vCPUs, summing to 4.5 min.", "Together these used 67 vCPU-hours."]}}